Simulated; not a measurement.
{"material": "amorphous Ga₆₄Zn₂₄W₁₂ oxide", "family": "amorphous oxide semiconductors", "design": {"base": "Ga", "second": "Zn", "second_percent": 24, "third": "W", "third_percent": 12, "fourth": null, "fourth_percent": 0}, "nominal_atomic_percent": {"Ga": 25.0, "O": 60.94, "W": 4.69, "Zn": 9.38}, "method": "The learned potential PET-MAD-S 1.6 cooled 6 melts of about 100 atoms (starting temperature 3000 to 3300 K) at 66 to 72 K/ps, with its pressure corrected to DFT's, to 45% of their starting temperature, and then to 300 K in a few ps. r²SCAN+rVV10 then relaxed each glass's atoms and volume at 0 K. Springs kept the hot anions from pairing. So fast a quench leaves more disorder than a real glass has, and the composition may really crystallise or unmix. VASP then calculated the cells in r²SCAN+rVV10 at one k-point, without spin. A cell counts as relaxed if no force is over 0.15 eV/Å. A learned potential proposes how the ions follow a strain or a field, and directions in which it slides are pinned. That can leave one cell's modulus a fifth too high. The moduli are Voigt's averages, an upper bound. Neighbours are counted within 1.32 times the cation's usual distance to its three nearest anions, and their means are over the cations. The mean bond length averages each kind of bond's median. The formation energy is from the elements' crystals and molecules, whose runs had their own cutoff and k-meshes, with no correction. The electrons' responses are plain r²SCAN's. The spectrum is of independent electrons on a finer mesh, with the empty bands raised by HSE06's shift. Tauc's line is fitted where α is 30,000 to 200,000 per cm, and no gap is given where it ends well below the cells' lowest transitions. The index is at 633 nm, from ε∞ in a finite field, with that spectrum's dispersion.", "check_against_measurements": {"summary": "Against measurements on dense films and bulk glasses of oxides and oxynitrides, this method's mean error, and its root-mean-square error in a change, were: density 1% low and 5% (45 cases); Young's modulus 18% low and 21% (29 cases); index 1% high and 3% (34 cases); dielectric constant κ 3% low and 37% (76 cases); Tauc gap 13% low and 23% (31 cases, and 1 with no value). Over amorphous materials of all sorts, they were 1% high and 2% for 50 bond lengths, and 1% high and 13% for 53 coordination numbers. No formation energy or thermal conductivity was compared.", "properties": {"density": {"bar": "met", "least_change_taken_as_resolved": "12%"}, "Young's modulus": {"bar": "missed, with an error in a change of 21% (23% among films), against a bar of 11% and 64% for predicting no change", "least_change_taken_as_resolved": "26%"}, "refractive index": {"bar": "missed, with an error in a change of 4.1% among films, against a bar of 3.5% and 19% for predicting no change", "least_change_taken_as_resolved": "7%"}, "dielectric constant κ": {"bar": "missed, with an error in a change of 37% (45% among films), against a bar of 15% and 90% for predicting no change", "least_change_taken_as_resolved": "57%"}, "mean bond length": {"bar": "missed, with an error in a change of 2.7% among films, against a bar of 2% and 22% for predicting no change", "least_change_taken_as_resolved": "4%"}, "mean coordination number": {"bar": "missed, with an error in a change of 13% (15% among films), against a bar of 10% and 69% for predicting no change", "least_change_taken_as_resolved": "17%"}}}, "density_g_per_cm3": {"mean": 5.482, "standard_error": 0.049, "cells": 6}, "youngs_modulus_gpa": {"mean": 87.095, "standard_error": 2.638, "cells": 6}, "refractive_index": {"mean": 1.905, "standard_error": 0.015, "cells": 4}, "static_dielectric_constant": {"mean": 11.241, "standard_error": 0.653, "cells": 4}, "mean_coordination": {"mean": 4.547, "standard_error": 0.042, "cells": 6}, "mean_bond_length_angstrom": {"mean": 1.901, "standard_error": 0.008, "cells": 6}, "formation_energy_ev_per_atom": {"mean": -1.958, "standard_error": 0.007, "cells": 6}, "reuss_lower_bound_on_youngs_modulus_gpa": 78.901, "neighbours": {"Ga": {"O": {"number": 4.48, "median_distance_angstrom": 1.88}}, "O": {"Ga": {"number": 1.841, "median_distance_angstrom": 1.88}, "W": {"number": 0.397, "median_distance_angstrom": 1.84}, "Zn": {"number": 0.677, "median_distance_angstrom": 1.996}}, "W": {"O": {"number": 5.179, "median_distance_angstrom": 1.84}}, "Zn": {"O": {"number": 4.411, "median_distance_angstrom": 1.996}}}, "notes_on_the_results": {"remarks": ["HSE06's highest filled and lowest empty levels at Γ, which may be a defect's, lie 4.06, 3.79, 3.79, 3.86 eV apart in the cells. It puts the six levels on each side of the gap 1.19 eV further apart, on average, than r²SCAN does.", "No Tauc gap is given, since the fitted line ends below the cells' lowest transitions.", "The cells' own indices are 1.859, 1.913, 1.922, 1.925, and those cells' mean density is 5.461 g/cm³."]}, "run_times": ["melt and quench on the learned potential PET-MAD-S 1.6 (with VASP's single points, to correct its pressure), 6 runs (98 to 103 atoms): 2,036 to 3,892 s each on 16 vCPUs (AMD EPYC, Intel Xeon).", "r²SCAN+rVV10 relaxation in VASP, 6 runs (98 to 103 atoms): 1,090 to 12,716 s each on 16 vCPUs (AMD EPYC, Intel Xeon).", "r²SCAN response to a field in VASP, 4 runs (98 to 103 atoms): 1,834 to 3,022 s each on 16 vCPUs (AMD EPYC, Intel Xeon).", "r²SCAN+rVV10 force constants in VASP, 4 runs (98 to 103 atoms): 1,467 to 1,907 s each on 16 vCPUs (AMD EPYC).", "r²SCAN+rVV10 elastic constants in VASP, 6 runs (98 to 103 atoms): 1,616 to 3,596 s each on 16 vCPUs (AMD EPYC, Intel Xeon).", "HSE06 levels in VASP, 4 runs (98 to 103 atoms): 235 to 629 s each on 16 vCPUs (AMD EPYC, Intel Xeon).", "r²SCAN optical spectrum in VASP, 4 runs (98 to 103 atoms): 1,834 to 2,684 s each on 16 vCPUs (AMD EPYC)."]}